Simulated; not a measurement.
{"formula": "Mn3In4Cl10", "space_group": "I4/mmm", "property": "relaxed structure and formation energy", "method": {"name": "r²SCAN+U+rVV10 (U = 1.7 eV on Mn)", "program": "dft", "known_error": "On oxides and halides with a U in our tests, it missed measured formation enthalpies by 0.03 eV per atom and volumes by 2% on average. Its competing phases and elements may have used any of our builds. Put on one zero, their energies agreed within 0.13 meV per atom in nine of ten, but about one magnetic run in fifty ended in another state."}, "notes": ["A learned potential took the relaxation's first steps, and DFT finished it. No distortion of lower symmetry was looked for, except any that an order of spins or orbitals brings, so the crystal may be unstable against one.", "The hull is built from a list of measured and predicted phases of these elements, in the same method. Most of those were relaxed by a learned potential and then loosely by DFT, which in a few left the potential's cell as it was.", "The energies of the metals with a U, and of O₂, F₂ and Cl₂, each have a shift that is fitted to measured formation enthalpies.", "A label such as Mn1 counts that element's sites, in the structure's order.", "The formation energy is relative to Mn's fitted energy, fcc In and Cl₂'s fitted energy.", "Our list of phases has no other structure of this formula, so none was compared.", "Its gap is called direct or indirect in the zone of the magnetic cell, which is twice as large as the crystal's primitive cell and folds its bands.", "In our tests on five chlorides and bromides, the gap in r²SCAN with a U was up to 1.5 eV too narrow.", "r²SCAN+U+rVV10 can choose the wrong magnetic order, or give one to a crystal that really has none."], "structure": {"cell": {"a": 4.986, "c": 35.444}, "sites": [["Mn", "2a", 0, 0, 0], ["Mn", "4e", 0, 0, 0.1424], ["In", "4e", 0, 0, 0.2988], ["In", "4e", 0, 0, 0.4315], ["Cl", "4c", 0, 0.5, 0], ["Cl", "4e", 0, 0, 0.0704], ["Cl", "4e", 0, 0, 0.212], ["Cl", "8g", 0, 0.5, 0.1388]], "relaxed_in": "r²SCAN+U+rVV10 (U = 1.7 eV on Mn)", "before_relaxation": {"source": "a calculated one from the Alexandria database", "space_group": "I4/mmm", "cell": {"a": 5.059, "c": 35.903}, "sites": [["Mn", "2a", 0, 0, 0], ["Mn", "4e", 0, 0, 0.1426], ["In", "4e", 0, 0, 0.2995], ["In", "4e", 0, 0, 0.4323], ["Cl", "4c", 0, 0.5, 0], ["Cl", "4e", 0, 0, 0.07], ["Cl", "4e", 0, 0, 0.2108], ["Cl", "8g", 0, 0.5, 0.139]]}}, "values": {"formation_energy_eV_per_atom": -1.291, "energy_above_hull_meV_per_atom": 33, "band_gap_eV": 3.41, "gap_is_direct": false, "least_direct_gap_eV": 3.42, "density_g_per_cm3": 3.69, "volume_Å3_per_atom": 25.91, "magnetic_order": "antiferromagnetic", "kind_of_order_is_decided_in_this_method": true, "net_moment_μB_per_formula_unit": 0.0, "dimensions_of_bonding": 3, "is_polar": false, "nearest_neighbours_Å": {"Mn–Cl": 2.47, "In–Cl": 3.07}, "neighbours": {"Mn1 and Mn2": "6 Cl at 2.47 to 2.55 Å [MnCl₆ octahedron]", "In1": "9 Cl (1 at 3.07, 4 at 3.33 and 4 at 3.55 Å)", "In2": "12 Cl (4 at 3.48, 4 at 3.52 and 4 at 3.53 Å) [InCl₁₂ cuboctahedron]", "Cl1, Cl2 and Cl4": "2 Mn at 2.49 to 2.55 Å (174 to 180° apart) and 4 In at 3.33 to 3.53 Å", "Cl3": "1 Mn at 2.47 Å and 5 In (1 at 3.07 and 4 at 3.55 Å)"}, "lowest_mixture_of_other_formulas": [{"formula": "MnInCl3", "space_group": "Pnma", "share_of_atoms": 0.882, "formation_energy_eV_per_atom": -1.373, "structure_is_by_analogy": true}, {"formula": "In7Cl9", "space_group": "Pa-3", "share_of_atoms": 0.105, "formation_energy_eV_per_atom": -1.074, "structure_is_from": "the Materials Project"}, {"formula": "In", "share_of_atoms": 0.013}], "energy_above_that_mixture_meV_per_atom": 33}, "notes_on_the_results": {"notes": ["Through its 6 Cl, Mn1 shares faces with 8 In, and corners with 6 Mn (Mn–Cl–Mn 180°). Through its 6 Cl, Mn2 shares faces with 8 In, and corners with 5 Mn (Mn–Cl–Mn 174 to 180°) and 1 In. Through its 9 Cl, In1 shares faces with 4 Mn and 5 In, edges with 4 In, and corners with 1 Mn and 8 In. Through its 12 Cl, In2 shares faces with 8 Mn and 6 In, and corners with 12 In.", "Occupations of the d shells' natural orbitals, out of 1 for each spin, with U = 1.7 eV on Mn: Mn1, majority 1.00 × 3, 0.99 × 2 and minority 0.10 × 2, 0.03 × 3; Mn2, majority 1.00 × 3, 0.99 × 2 and minority 0.10 × 2, 0.03 × 3."]}, "run_times": {"relaxation_and_ground_state": ["The learned potential PET-OMat, first guess at the structure, which DFT may not use (17 atoms): 8 s on 4 vCPUs (Intel Xeon).", "r²SCAN+U+rVV10 single point, 5 runs (17 atoms, spin-polarised): from 21 s to 30 s (both of those: 25 k-points, light settings) on 4 vCPUs (Intel Xeon), summing to 2.1 min.", "r²SCAN+U+rVV10 single point, 7 runs (spin-polarised, light settings): from 7 s (34 atoms, 16 k-points) to 18 s (34 atoms, 32 k-points) on 16 vCPUs (Intel Xeon), summing to 81 s.", "r²SCAN+U+rVV10 relaxation, 3 runs (spin-polarised): from 19 s (17 atoms, 25 k-points, 7 steps) to 46 s (34 atoms, 60 k-points, 4 steps) on 16 vCPUs (Intel Xeon), summing to 88 s.", "r²SCAN+U+rVV10 single point with band energies, 4 runs (34 atoms, 60 k-points, spin-polarised): from 56 s (bands at 16 k-points) to 80 s (bands at 27 k-points) on 16 vCPUs (Intel Xeon), summing to 4.2 min.", "Together these used 2.0 vCPU-hours."]}}